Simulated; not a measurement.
{"formula": "Ta2CoRh", "space_group": "P4/mmm", "property": "electric field gradients and quadrupole couplings", "method": {"name": "r²SCAN", "program": "dft", "known_error": "In our tests on 74 crystals, none a known magnet or with a U, 83 quadrupole couplings lay typically 10% from the measured ones, but small ones can be far off, and in four salts with nearly degenerate d orbitals Fe's Mössbauer splittings were mostly 1.6 to 3 times too large."}, "notes": ["The gradients are for atoms at rest. Vzz is the tensor's principal value of largest size. A coupling is the size of eQVzz/h, for the isotope's tabulated quadrupole moment Q (Stone, IAEA, INDC(NDS)-0833, 2021).", "Spin–orbit coupling is left out, which can move the gradients at and beside Ta. In our tests it moved some heavy elements' by next to nothing, and Bi's in Bi₂Se₃ by over half.", "The gradients are those of the magnetic state, whose order, uneven filling of the orbitals or slight distortion can give a site a gradient or an asymmetry that the structure's symmetry forbids. Where it makes a site's atoms differ, the largest is given. An NQR line leaves out the hyperfine field of that order, which would split it.", "The remaining notes are on the crystal's structure and ground state.", "r²SCAN puts the magnetic metals Cr, Fe and Co too low in energy beside many of their compounds, so one that has been made can seem unstable, most of all where that element is among its competing phases.", "r²SCAN can give a metal moments that are too large, or that the real one lacks, and can choose the wrong order."], "caution": "Some of these results are doubtful; see the notes after them.", "structure": {"cell": {"a": 2.893, "c": 7.175}, "sites": [["Ta", "2g", 0, 0, 0.2367], ["Co", "1c", 0.5, 0.5, 0], ["Rh", "1d", 0.5, 0.5, 0.5]], "relaxed_in": "r²SCAN", "starting_structure": "a calculated one from the Alexandria database"}, "values": {"sites": {"Ta": {"Vzz_1e21_V_per_m2": 2.8, "asymmetry": 0.0, "isotope": "181Ta", "quadrupole_coupling_size_MHz": 215, "highest_NQR_line_MHz": 46.0}, "Co": {"Vzz_1e21_V_per_m2": -1.17, "asymmetry": 0.0, "Vzz_axis": "along c", "isotope": "59Co", "quadrupole_coupling_size_MHz": 11.8, "highest_NQR_line_MHz": 2.54}, "Rh": {"Vzz_1e21_V_per_m2": 3.26, "asymmetry": 0.0}}}, "ground_state": {"method": "r²SCAN", "program": "dft", "energy_above_hull_meV_per_atom": 69, "magnetic_order": "antiferromagnetic"}, "notes_on_the_results": {"notes": ["By Löwdin's projections, Co's d orbitals hold 7.71 electrons, and dxy + dx²−y² − (dxz + dyz)/2 − dz² is −0.04, with z along the axis of Vzz. These counts move charge from anions to cations, so they compare only between sites with like neighbours, and to about 0.03 electron. A positive imbalance makes Vzz more positive, but uneven p orbitals, which aren't counted, often outweigh it.", "At Ta and Rh, a coarser mesh of k-points may change the gradient by up to a quarter, or by 0.04 × 10²¹ V/m² where it is small."]}, "run_times": {"this_property": ["r²SCAN single point with electric field gradients, 2 runs (8 atoms, spin-polarised): 24 s (1,452 k-points) and 56 s (3,136 k-points) on 16 vCPUs (Intel Xeon).", "r²SCAN single point (8 atoms, 720 k-points, spin-polarised): 66 s on 4 vCPUs (Intel Xeon).", "Together these used 26 vCPU-minutes."]}}